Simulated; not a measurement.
{"formula": "Mo2Al8Si", "space_group": "C2/m", "property": "Bader charges", "method": {"name": "r²SCAN, with Bader's analysis of the density", "program": "our DFT code", "known_error": "In our tests on over 100 crystals, our DFT code's and VASP's mean charges of an element differed by 0.01 e in the median, and by about 0.3 e at most, in perchlorates, where our DFT code's match a calculation with all the electrons."}, "notes": ["Sites are numbered by element in the order of the structure's list, and are given only where an element's atoms differ by 0.05 e or more.", "A Bader charge is not an oxidation state: in a salt it's usually smaller, and in an alloy it also counts how the atoms share the space.", "Our own script averages the atoms' charges, and gives any maximum of the density on a bond between two like atoms of a non-metal or metalloid to those atoms.", "Electrons between the atoms, as in an electride, count as an atom's unless the density has a maximum there."], "values": {"mean_charges_e": {"Mo": -2.59, "Al": 0.72, "Si": -0.59}, "charges_of_unlike_sites_e": {"Al1": 0.59, "Al2": 0.34, "Al3": 0.98}, "mean_basin_volumes_Å3": {"Mo": 27.4, "Al": 12.7, "Si": 19.5}}, "structure": {"cell": {"a": 6.704, "b": 8.086, "c": 6.752, "beta": 106.41}, "sites": [["Mo", "4i", 0.361, 0, 0.6651], ["Al", "4g", 0, 0.3046, 0], ["Al", "4i", 0.1775, 0, 0.9609], ["Al", "8j", 0.1951, 0.3061, 0.6678], ["Si", "2c", 0, 0, 0.5]], "relaxed_in": "r²SCAN", "starting_structure": "a calculated one from the Alexandria database"}, "ground_state": {"method": "r²SCAN", "program": "our DFT code", "energy_above_hull_meV_per_atom": 109, "magnetic_order": "none"}, "run_times": {"this_property": ["Our DFT code, r²SCAN single point with Bader charges (11 atoms, 480 k-points): 40 s on 16 vCPUs (AMD EPYC)."]}}